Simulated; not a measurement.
{"formula": "BaSr3Al8", "space_group": "P3m1", "property": "optical response and colour of a metal", "method": {"name": "r²SCAN", "program": "dft", "known_error": "In our tests on 21 metals, its reflectance near 633 nm missed the measured one by 4 percentage points in the median, but by 19 to 28 in copper, TiN and AuAl₂, and in an earlier test by 38 in VN."}, "notes": ["The spectrum is that of independent particles, without local fields or spin–orbit coupling. The free electrons' damping isn't calculated, but taken as 0.1 eV. The transitions between bands are smeared by 0.1 eV, and their lifetimes, which would smooth peaks and dips, are left out.", "A reflectance is a flat surface's at normal incidence, and the colour is that of its mirror reflection in daylight. They and ε are means over polarisations. The film is free-standing and has that mean ε, and the sunlight is AM1.5G. The sphere is far smaller than the wavelength, and a value for a range is a mean over photon energy. The dip is the lowest clear local minimum from 390 to 750 nm, and its place is only rough.", "The lowest plasmon is taken as the first energy at which ε₁ rises through zero with an ε₂ under 2, or under 5 if that zero is sharp. The strongest peak of energy loss can lie far higher. Over 8 eV ε₁ often grazes zero, so the plasmon can be many eV wide, and another zero could have counted. Its energy hasn't been tested against measurement."], "caution": "The crystal's structure or ground state is in some doubt; see the notes after the results.", "values": {"unscreened_plasma_energy_of_free_electrons_eV": 4.16, "least_unscreened_plasma_energy_over_polarisations_eV": 3.61, "polarisation_of_plasmon_and_onset": "across c", "lowest_plasmon_eV": 11.91, "interband_onset_eV": null, "reflectance_percent": {"450 nm": 56, "550 nm": 55, "633 nm": 57, "650 nm": 59}, "permittivity_at_633_nm": {"ε1": -5.4, "ε2": 15}, "dip_in_reflectance": {"wavelength_nm": 540, "reflectance_percent": 55}, "interband_ε2": {"0.5 eV": 84, "0.75 eV": 57, "1 eV": 36, "1.25 eV": 28, "1.5 eV": 20, "2 eV": 15, "3 eV": 13, "5 eV": 4.4}, "plasmonic_quality_−ε1/ε2_at_633_nm": 0.36, "colour_CIELAB": {"L*": 79, "a*": 1, "b*": -1, "C*": 1}, "sunlight_absorbed_by_an_opaque_piece_percent": 35, "daylight_through_a_10_nm_film_percent": 27, "width_of_hyperbolic_range_eV": 0.0, "absorption_of_a_small_sphere_in_water_um2_per_um3": {"400 to 700 nm": 17, "700 to 1350 nm": 5.2}, "mean_interband_ε2_from_800_to_2500_nm": 42}, "structure": {"cell": {"a": 5.912, "c": 9.636}, "sites": [["Ba", "1a", 0, 0, 0], ["Sr", "1a", 0, 0, 0.3654], ["Sr", "1b", "1/3", "2/3", 0.5012], ["Sr", "1b", "1/3", "2/3", 0.8673], ["Al", "1c", "2/3", "1/3", 0.4381], ["Al", "1c", "2/3", "1/3", 0.9366], ["Al", "3d", 0.4988, 0.5012, 0.1882], ["Al", "3d", 0.8332, 0.1668, 0.6796]], "relaxed_in": "r²SCAN", "starting_structure": "a calculated one from the Alexandria database"}, "ground_state": {"method": "r²SCAN", "program": "dft", "energy_above_hull_meV_per_atom": 59, "magnetic_order": "none"}, "notes_on_the_results": {"notes": ["The free electrons' plasma energy is 4.16 eV (4.4 across c and 3.6 along c). The plasmon is given for light polarised across c, where the crystal conducts best. With the transitions between bands, the lowest plasmon lies at 11.91 eV, where that polarisation's ε₁ rises through zero and ε₂, with the free electrons' part, is 0.21.", "For light polarised across c, the ε₂ of the transitions between bands is already over 1 at 0.3 eV, the lowest energy that is looked at, so no onset is given. A clear window, in which it stays under 1 just above the plasmon, is looked for only where the plasmon lies under 5 eV.", "At 633 nm, by axis, ε is −2.6 + 15i across c and −11 + 15i along c. Depending on the polarisation, it reflects 53% across c and 67% along c, a contrast of 14 points.", "The absorption of a small sphere of it in water has no strong, clear peak between 0.5 and 5 eV, but rises to 110 μm² per μm³ by 5 eV. The sphere's plasmon needs ε₁ near −3.5 and a small ε₂.", "The remaining notes are on the crystal's structure and ground state.", "Another structure of this formula, one from Alexandria in space group R3m, lies 22 meV per atom below the crystal."]}, "run_times": {"this_property": ["r²SCAN single point with independent-particle optics (12 atoms, 243 k-points, 137 bands, k·p interpolation between the k-points): 2.2 min on 4 vCPUs (Intel Xeon)."]}}